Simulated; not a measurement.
{"formula": "NaMgAs", "space_group": "P4/nmm", "property": "relaxed structure and formation energy", "method": {"name": "r²SCAN", "program": "dft", "known_error": "On compounds other than oxides and halides in our tests, it missed measured formation enthalpies by 0.06 eV per atom and volumes by 1.6% on average. Its competing phases and elements may have used one too. Put on one zero, their energies agreed within 0.13 meV per atom in nine of ten, but about one magnetic run in fifty ended in another state."}, "notes": ["A learned potential took the relaxation's first steps, and DFT finished it. No distortion of lower symmetry was looked for, except any that an order of spins or orbitals brings, so the crystal may be unstable against one.", "The hull is built from a list of measured and predicted phases of these elements, in the same method. Most of those were relaxed by a learned potential and then loosely by DFT, which in a few left the potential's cell as it was.", "The formation energy is relative to bcc Na, hcp Mg and black As (not its usual form).", "The gap in r²SCAN is typically 20 to 30% too narrow, by our tests."], "values": {"formation_energy_eV_per_atom": -0.792, "energy_above_hull_meV_per_atom": 0, "cohesive_energy_eV_per_atom": 2.68, "band_gap_eV": 1.7, "gap_is_direct": true, "least_direct_gap_eV": 1.7, "density_g_per_cm3": 2.96, "volume_Å3_per_atom": 22.88, "magnetic_order": "none", "dimensions_of_bonding": 3, "is_polar": false, "nearest_neighbours_Å": {"Mg–As": 2.68, "Na–As": 2.96}, "neighbours": {"Na": "5 As (1 at 2.96 and 4 at 3.29 Å) [NaAs₅ square pyramid]", "Mg": "4 As at 2.68 Å [MgAs₄ tetrahedron]", "As": "4 Mg at 2.68 Å and 5 Na (1 at 2.96 and 4 at 3.29 Å)"}, "shortest_distances_of_other_pairs_Å": {"Mg–Mg": 3.11, "Na–Mg": 3.41, "Na–Na": 3.63}, "lowest_mixture_of_other_formulas": [{"formula": "NaMg4As3", "space_group": "R-3m", "share_of_atoms": 0.667, "formation_energy_eV_per_atom": -0.769, "structure_is_by_analogy": true}, {"formula": "Na3As", "space_group": "P6_3/mmc", "share_of_atoms": 0.333, "formation_energy_eV_per_atom": -0.551, "structure_is_from": "the Materials Project"}], "energy_above_that_mixture_meV_per_atom": -96}, "measured": ["Measured at an unlisted temperature: a = 4.417 Å and c = 7.130 Å (Zeitschrift für Kristallographie 211, 633, 1996; COD 8103917). The relaxed volume is 1.4% smaller. In the measured cell, the relaxed fractional coordinates put every atom within 0.02 Å of its measured place.", "Measured: volume 23.26 Å³/atom (diffraction).", "Measured: volume 23.18 Å³/atom (diffraction)."], "structure": {"origin_choice": 2, "cell": {"a": 4.393, "c": 7.111}, "sites": [["Na", "2c", 0.25, 0.25, 0.3674], ["Mg", "2a", 0.75, 0.25, 0], ["As", "2c", 0.25, 0.25, 0.7843]], "relaxed_in": "r²SCAN", "before_relaxation": {"source": "a measured one from the Crystallography Open Database", "space_group": "P4/nmm", "origin_choice": 2, "cell": {"a": 4.417, "c": 7.13}, "sites": [["Na", "2c", 0.25, 0.25, 0.3695], ["Mg", "2a", 0.75, 0.25, 0], ["As", "2c", 0.25, 0.25, 0.7856]]}}, "notes_on_the_results": {"notes": ["Through its 5 As, Na shares edges with 8 Na and 4 Mg, and corners with 4 Na (Na–As–Na 142°) and 12 Mg. Through its 4 As, Mg shares edges with 4 Na and 4 Mg, and corners with 12 Na and 4 Mg (Mg–As–Mg 110°).", "Another structure of this formula, one from our own calculations in space group Pnma, lies 3 meV per atom above the crystal, which counts as a tie, and its volume is about 6% smaller.", "The relaxed crystal is itself among the listed phases, one from the Materials Project, and the Materials Project or the COD lists a sample in its space group.", "No moments survive from a start with parallel spins.", "The band gap is direct, at Γ."]}, "run_times": {"relaxation_and_ground_state": ["r²SCAN single point, 2 runs (6 atoms): 6 s (64 k-points, spin-polarised) and 7 s (294 k-points) on 4 vCPUs.", "r²SCAN relaxation (6 atoms, 64 k-points, 5 steps): 5 s on 4 vCPUs (Intel Xeon).", "r²SCAN single point with band energies, 3 runs (6 atoms, 64 k-points): from 6 s (bands at 17 k-points) to 9 s (bands at 63 k-points) on 4 vCPUs (AMD EPYC), summing to 21 s.", "Together these used 2.6 vCPU-minutes."]}}